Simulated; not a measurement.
{"formula": "Ca11Bi10", "space_group": "I4/mmm", "property": "surface energy and work function", "of": {"face": "(0 0 1)", "termination": "half a plane of Bi, with 4 Ca at 1.05 Å beneath it as cut"}, "method": {"name": "r²SCAN+rVV10 on a slab", "program": "dft", "known_error": "In our r²SCAN tests, work functions were 0.2 eV too low on average and up to 0.7 (37 faces of 16 crystals), and five elements' mean surface energies within 21% of measurement; compounds' are untested."}, "notes": ["The surface stress is rough: in our test on one face of a metal, it went from 0.8 to 1.9 N/m with the mesh and the thickness.", "The cut leaves half of one plane on each side, and a face that ends in a whole plane can have very different values.", "The cut breaks 17.4 Ca–Bi (3.22 to 3.66 Å), 10.7 Ca–Ca (3.81 to 4.00 Å) and 2.7 Bi–Bi (3.14 Å) bonds per nm², for the two new faces together.", "The slab is bare and stoichiometric. A learned potential (PET-OMat) chose its cut and starting positions, from which r²SCAN+rVV10 relaxed it. A reconstruction may have been missed, and no other thickness was tried.", "The values leave out spin–orbit coupling."], "values": {"surface_energy_J_per_m2": 0.8, "work_function_eV": 3.89, "tensile_surface_stress_averaged_over_directions_N_per_m": 0.1, "outer_atoms_move_out_from_slab_middle_A": {"Bi": 0.04}}, "structure": {"cell": {"a": 12.224, "c": 17.661}, "sites": [["Ca", "4e", 0, 0, 0.3354], ["Ca", "8h", 0.1618, 0.1618, 0], ["Ca", "16n", 0, 0.251, 0.1902], ["Ca", "16n", 0, 0.3414, 0.3968], ["Bi", "4d", 0, 0.5, 0.25], ["Bi", "4e", 0, 0, 0.1282], ["Bi", "8h", 0.3699, 0.3699, 0], ["Bi", "8i", 0.3473, 0, 0], ["Bi", "16m", 0.2046, 0.2046, 0.3269]], "relaxed_in": "r²SCAN+rVV10", "starting_structure": "a calculated one from the Materials Project", "slab": {"atoms": 84, "thickness_A": 17.7, "surface_cell": {"a": 12.22, "b": 12.22, "gamma": 90.0}}}, "ground_state": {"method": "r²SCAN+rVV10", "program": "dft", "energy_above_hull_meV_per_atom": 0, "magnetic_order": "none"}, "notes_on_the_results": {"notes": ["Another cut of this face gives 0.74 J/m², as the mean of its two sides.", "Another cut of this face gives 0.73 J/m², as the mean of its two sides.", "The remaining notes are on the crystal's structure and ground state.", "Spin–orbit coupling takes the ground state's density of states at the Fermi level from 0.26 to 0.18 per eV per atom."]}, "run_times": {"this_property": ["The learned potential PET-OMat, first guess at the structure, which DFT may not use (42 atoms): 10 s on 4 vCPUs (AMD EPYC).", "The learned potential PET-OMat, screening and relaxations of candidate slabs, 4 runs: from 1.7 min (at most 112 atoms, 1 face) to 8.3 min (at most 161 atoms, 5 faces) on 16 vCPUs (AMD EPYC), summing to 18 min.", "r²SCAN+rVV10 relaxation in a fixed cell, 8 runs (84 atoms, 9 k-points, cell with vacuum): from 80 s (7 steps) to 4.8 min (6 steps) on 16 vCPUs (AMD EPYC), summing to 22 min.", "r²SCAN+rVV10 single point, 11 runs: from 97 s (42 atoms, 200 k-points) to 6.0 min (84 atoms, 25 k-points, cell with vacuum) on 16 vCPUs (AMD EPYC), summing to 32 min.", "Together these used 19 vCPU-hours.", "These runs were for 8 cuts of its faces together."]}}